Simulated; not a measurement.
{"material": "I4/mmm TaNi₂(110) on P-3m1 PtTe₂(0001)", "family": "joints between two conductors", "design": {"substrate": "PtTe2", "film": "TaNi2", "fit": 1}, "method": "One abrupt interface between two stoichiometric slabs in vacuum, at 0 K, with the film strained to the substrate. Indices are on the axes of each space group's standard setting. Each crystal was relaxed beforehand in r²SCAN+rVV10 in VASP. The learned potential PET-MAD ranked its faces and endings, and with D3 chose the arrangement, and but for magnetic metals and some other magnets set the film's thinning and inner displacements and each slab's far face, which DFT holds as they are. r²SCAN+rVV10 in our DFT code (PAW, 480 eV, dipole correction) relaxed up to 6 Å on each side of the interface, and the same atoms of each slab alone, for up to three pairs of endings. The values are those of the pair with the highest work of separation less the cost of its two cuts, which is the potential's less what the bare slabs gain in DFT.", "check_against_measurements": {"summary": "The works were compared with published values for 30 pairs. The 6 pairs of solid elements, whose values rest on estimated surface energies, were 0.27 J/m² off (root mean square), but the 24 of a metal on a carbide, nitride or boride, mostly measured as liquid drops and then raised by 28% (the median by which the solid metals' calculated surface energies exceed their liquids' measured surface tensions), were 1.3 J/m² too high on average, and their differences hardly beat predicting none (1.15 against 1.26 J/m²). The work functions of 41 faces, nearly all of elements, were 0.31 eV off, and 0.11 eV too low on average. Works between other compounds, and the distance, are unchecked. About a fifth of the library was added after this comparison: most of its magnets, ordered alloys and semimetals, every crystal of over 24 atoms, and those with Pr, Nd or a noble gas.", "properties": {"work of separation": {"bar": "missed, with an error in a change of 1.18 J/m², against a bar of 0.45 and 1.44 for predicting no change", "least_change_taken_as_resolved": "1.45 J/m²"}, "contact potential": {"bar": "missed, with an error in a change of 0.41 eV, against a bar of 0.30 and 0.82 for predicting no change", "least_change_taken_as_resolved": "0.45 eV"}}}, "warnings": ["Nothing tests how far the two crystals would react in time, or whether this interface could be grown. Other faces, endings or oxygen contents can give very different values."], "substrate": {"formula": "PtTe2", "space_group": "P-3m1", "lattice_lengths_A": [4.042, 4.042, 5.304], "face": "(0001)", "cells_in_the_ending": 1, "outer_planes_before_relaxing": "Te, Pt at 1.4 Å, Te at 2.7 Å", "on_the_relaxed_bare_face": "each element's outermost atom lies at a depth of 0.0 Å for Te and 1.4 Å for Pt", "bare_work_function_eV": 4.48}, "film": {"formula": "TaNi2", "space_group": "I4/mmm", "lattice_lengths_A": [3.135, 3.135, 7.807], "face": "(110)", "cells_in_the_ending": 1, "outer_planes_before_relaxing": "TaNi₂, TaNi₂ at 2.2 Å", "on_the_relaxed_bare_face": "each element's outermost atom lies at a depth of 0.0 Å for Ta and 0.1 Å for Ni", "note": "The lattice lengths are the unstrained crystal's, and the bare levels the strained film's.", "bare_work_function_eV": 4.84}, "fit": "7 cells of TaNi₂(110) on 9 of PtTe₂(0001), with [2-21] along [11-20], in 127.4 Å² and 207 atoms; the film is strained by +3.4% and +1.7% in the plane and −1.2% along its normal", "values": {"work_of_separation_J_per_m2": 1.89, "shortest_distance_across_A": 2.41, "contact_potential_eV": 0.36}, "standard_errors": {}, "definitions": {"work_of_separation_J_per_m2": "The energy to part the interface into two relaxed slabs, with the film still strained.", "shortest_distance_across_A": "The shortest distance between an atom of the substrate and one of the film.", "contact_potential_eV": "The film's work function less the substrate's, on the bare faces that join."}, "search": ["the learned potential PET-MAD, with D3's dispersion, relaxed 32 placings, and has a work of separation of 2.09 J/m² for this one", "PtTe₂ ends, before relaxing and in one cell of its face, in Te, Pt at 1.4 Å, Te at 2.7 Å", "TaNi₂ ends, before relaxing and in one cell of its face, in TaNi₂, TaNi₂ at 2.2 Å"], "other_endings": [], "bonding": "shortest distance across 2.41 Å (Ni–Te, the film's atom first); contacts within 1.17 times their covalent radii and 0.7 Å of both atoms' shortest: Ni–Te 11.0 per nm² at 2.41–2.75 Å, Ta–Te 5.5 per nm² at 2.74–2.84 Å", "structure": {"cell_A": [[12.127, 0.0, 0.0], [-6.064, 10.503, 0.0], [0.0, 0.0, 40.32]], "symbols": "Te Pt Te Te Pt Te Te Pt Te Te Pt Te Te Pt Te Te Pt Te Te Pt Te Te Pt Te Te Pt Te Te Pt Te Te Pt Te Te Pt Te Te Pt Te Te Pt Te Te Pt Te Te Pt Te Te Pt Te Te Pt Te Te Pt Te Te Pt Te Te Pt Te Te Pt Te Te Pt Te Te Pt Te Te Pt Te Te Pt Te Te Pt Te Ta Ni Ni Ta Ni Ni Ta Ni Ni Ta Ni Ni Ta Ni Ni Ta Ni Ni Ta Ni Ni Ta Ni Ni Ta Ni Ni Ta Ni Ni Ta Ni Ni Ta Ni Ni Ta Ni Ni Ta Ni Ni Ta Ni Ni Ta Ni Ni Ta Ni Ni Ta Ni Ni Ta Ni Ni Ta Ni Ni Ta Ni Ni Ta Ni Ni Ta Ni Ni Ta Ni Ni Ta Ni Ni Ta Ni Ni Ta Ni Ni Ta Ni Ni Ta Ni Ni Ta Ni Ni Ta Ni Ni Ta Ni Ni Ta Ni Ni Ta Ni Ni Ta Ni Ni Ta Ni Ni Ta Ni Ni Ta Ni Ni Ta Ni Ni Ta Ni Ni Ta Ni Ni Ta Ni Ni", "substrate_atoms": 81, "positions_from_the_learned_potential_A": [[2.02, 1.16, 6.89], [6.06, 10.5, 8.27], [-0.0, 2.33, 9.63], [2.02, 1.17, 12.28], [0.0, 0.0, 13.64], [-0.0, 2.33, 15.0], [1.98, 1.25, 17.5], [6.04, 10.46, 18.8], [-0.19, 2.21, 20.46], [-0.0, 4.66, 6.89], [10.1, 3.5, 8.27], [-2.03, 5.83, 9.63], [-0.0, 4.67, 12.28], [-2.02, 3.5, 13.64], [-2.02, 5.83, 15.0], [-0.02, 4.67, 17.62], [10.09, 3.52, 18.92], [-1.95, 6.0, 20.45], [-2.03, 8.16, 6.89], [8.08, 7.0, 8.27], [-4.05, 9.33, 9.63], [-2.02, 8.17, 12.28], [-4.04, 7.0, 13.64], [-4.04, 9.34, 15.0], [-1.95, 8.16, 17.48], [-4.01, 7.01, 18.79], [-4.04, 9.33, 20.04], [6.06, 1.16, 6.89], [-2.02, 10.5, 8.27], [4.04, 2.33, 9.63], [6.06, 1.17, 12.28], [4.04, 0.0, 13.64], [4.04, 2.33, 15.0], [6.03, 1.2, 17.5], [4.01, 0.03, 18.8], [3.87, 2.29, 20.45], [4.04, 4.66, 6.89], [2.02, 3.5, 8.27], [2.02, 5.83, 9.63], [4.04, 4.67, 12.28], [2.02, 3.5, 13.64], [2.02, 5.83, 15.0], [4.07, 4.65, 17.6], [1.96, 3.52, 19.0], [2.02, 5.85, 20.31], [2.02, 8.16, 6.89], [-0.0, 7.0, 8.27], [-0.0, 9.33, 9.63], [2.02, 8.17, 12.28], [-0.0, 7.0, 13.64], [-0.0, 9.34, 15.0], [2.04, 8.17, 17.58], [0.04, 7.08, 18.97], [-0.01, 9.55, 20.39], [10.1, 1.16, 6.89], [2.02, 10.5, 8.27], [8.08, 2.33, 9.63], [10.11, 1.17, 12.28], [8.08, 0.0, 13.64], [8.08, 2.33, 15.0], [10.1, 1.13, 17.51], [2.05, 10.5, 18.88], [8.09, 2.31, 20.23], [8.08, 4.66, 6.89], [6.06, 3.5, 8.27], [6.06, 5.83, 9.63], [8.08, 4.67, 12.28], [6.06, 3.5, 13.64], [6.06, 5.83, 15.0], [8.15, 4.69, 17.51], [6.06, 3.47, 18.9], [6.26, 5.72, 20.39], [6.06, 8.16, 6.89], [4.04, 7.0, 8.27], [4.04, 9.33, 9.63], [6.06, 8.17, 12.28], [4.04, 7.0, 13.64], [4.04, 9.34, 15.0], [6.0, 8.11, 17.48], [4.09, 6.93, 18.98], [4.14, 9.22, 20.42], [6.53, 7.98, 33.43], [8.28, 5.95, 33.4], [-3.01, 8.5, 33.4], [-3.87, 9.47, 31.31], [-2.12, 7.45, 31.32], [7.38, 6.99, 31.32], [6.53, 7.97, 29.13], [8.27, 5.96, 29.13], [-3.0, 8.49, 29.13], [-3.96, 9.39, 26.96], [-2.31, 7.31, 26.97], [7.22, 6.81, 26.95], [6.51, 7.96, 24.8], [8.35, 6.04, 24.76], [-2.9, 8.54, 24.83], [-3.98, 9.38, 22.74], [-2.32, 7.35, 22.68], [7.22, 6.87, 22.68], [-1.27, 6.48, 33.43], [0.49, 4.45, 33.4], [1.32, 7.0, 33.4], [0.46, 7.97, 31.31], [2.21, 5.95, 31.32], [-0.42, 5.49, 31.32], [-1.26, 6.47, 29.13], [0.48, 4.46, 29.13], [1.33, 6.99, 29.13], [0.37, 7.89, 26.95], [2.02, 5.82, 26.96], [-0.56, 5.31, 26.93], [-1.26, 6.47, 24.79], [0.58, 4.54, 24.71], [1.42, 7.06, 24.78], [0.33, 7.82, 22.57], [2.02, 5.85, 22.71], [-0.59, 5.31, 22.67], [3.07, 4.98, 33.43], [4.82, 2.95, 33.4], [5.65, 5.5, 33.4], [4.8, 6.47, 31.31], [6.54, 4.45, 31.32], [3.91, 3.99, 31.32], [3.07, 4.97, 29.13], [4.81, 2.96, 29.13], [5.66, 5.49, 29.13], [4.7, 6.4, 26.95], [6.34, 4.33, 26.96], [3.76, 3.81, 26.97], [3.08, 4.97, 24.82], [4.88, 3.01, 24.78], [5.69, 5.54, 24.75], [4.64, 6.42, 22.58], [6.4, 4.35, 22.69], [3.82, 3.89, 22.71], [7.4, 3.48, 33.43], [9.15, 1.45, 33.4], [-2.15, 4.0, 33.4], [9.13, 4.97, 31.31], [-1.26, 2.95, 31.32], [8.24, 2.49, 31.32], [7.4, 3.47, 29.13], [9.14, 1.46, 29.13], [-2.13, 3.99, 29.13], [9.04, 4.89, 26.95], [-1.45, 2.82, 26.95], [8.08, 2.31, 26.96], [7.38, 3.48, 24.83], [9.23, 1.59, 24.79], [-2.05, 4.06, 24.77], [8.97, 4.82, 22.66], [-1.42, 2.83, 22.68], [8.1, 2.31, 22.67], [-0.4, 1.98, 33.43], [-4.71, 10.45, 33.4], [2.19, 2.5, 33.4], [1.33, 3.47, 31.31], [3.07, 1.45, 31.32], [0.45, 0.99, 31.32], [-0.4, 1.97, 29.13], [-4.72, 10.46, 29.13], [2.2, 2.49, 29.13], [1.24, 3.39, 26.94], [2.88, 1.32, 26.94], [0.28, 0.82, 26.96], [-0.38, 2.0, 24.79], [1.43, 0.06, 24.82], [2.27, 2.54, 24.74], [1.31, 3.4, 22.54], [2.9, 1.32, 22.66], [0.33, 0.84, 22.69], [3.93, 0.47, 33.43], [-0.38, 8.95, 33.4], [6.52, 1.0, 33.4], [5.66, 1.97, 31.31], [1.34, 10.45, 31.32], [-1.29, 9.99, 31.32], [3.93, 0.47, 29.13], [-0.39, 8.96, 29.13], [6.53, 0.99, 29.13], [5.57, 1.88, 26.96], [1.15, 10.32, 26.96], [-1.44, 9.81, 26.94], [3.95, 0.47, 24.79], [-0.31, 9.0, 24.74], [6.63, 1.05, 24.78], [5.58, 1.89, 22.64], [1.15, 10.32, 22.68], [-1.44, 9.83, 22.68], [2.2, 9.48, 33.43], [3.95, 7.45, 33.4], [4.78, 10.0, 33.4], [9.99, 0.47, 31.31], [5.67, 8.95, 31.32], [3.05, 8.49, 31.32], [2.2, 9.47, 29.13], [3.94, 7.46, 29.13], [4.8, 9.99, 29.13], [9.9, 0.39, 26.95], [5.48, 8.83, 26.95], [2.88, 8.31, 26.96], [2.19, 9.48, 24.79], [4.01, 7.55, 24.77], [4.87, 10.08, 24.75], [9.85, 0.39, 22.64], [5.51, 8.86, 22.67], [2.86, 8.35, 22.68]], "relaxed_positions_A": [[2.02, 1.16, 6.89], [6.06, 10.5, 8.27], [-0.0, 2.33, 9.63], [2.02, 1.17, 12.28], [0.0, 0.0, 13.64], [0.0, 2.33, 15.0], [1.96, 1.29, 17.52], [6.04, 10.43, 18.76], [-0.28, 2.17, 20.5], [-0.0, 4.66, 6.89], [10.1, 3.5, 8.27], [-2.03, 5.83, 9.63], [0.0, 4.67, 12.28], [-2.02, 3.5, 13.64], [-2.02, 5.83, 15.0], [-0.02, 4.66, 17.62], [10.1, 3.49, 18.84], [-1.93, 6.12, 20.52], [-2.03, 8.16, 6.89], [8.08, 7.0, 8.27], [-4.05, 9.33, 9.63], [-2.02, 8.17, 12.28], [-4.04, 7.0, 13.64], [-4.04, 9.34, 15.0], [-1.92, 8.19, 17.49], [-3.97, 7.03, 18.76], [-4.06, 9.33, 20.03], [6.06, 1.16, 6.89], [-2.02, 10.5, 8.27], [4.04, 2.33, 9.63], [6.06, 1.17, 12.28], [4.04, 0.0, 13.64], [4.04, 2.33, 15.0], [6.0, 1.23, 17.52], [3.98, 0.06, 18.8], [3.74, 2.28, 20.55], [4.04, 4.66, 6.89], [2.02, 3.5, 8.27], [2.02, 5.83, 9.63], [4.04, 4.67, 12.28], [2.02, 3.5, 13.64], [2.02, 5.83, 15.0], [4.1, 4.65, 17.61], [1.97, 3.56, 18.97], [2.0, 5.88, 20.33], [2.02, 8.16, 6.89], [-0.0, 7.0, 8.27], [-0.0, 9.33, 9.63], [2.02, 8.17, 12.28], [0.0, 7.0, 13.64], [0.0, 9.34, 15.0], [2.02, 8.18, 17.57], [0.05, 7.06, 18.94], [-0.03, 9.68, 20.46], [10.1, 1.16, 6.89], [2.02, 10.5, 8.27], [8.08, 2.33, 9.63], [10.11, 1.17, 12.28], [8.08, 0.0, 13.64], [8.08, 2.33, 15.0], [10.1, 1.07, 17.47], [2.04, 10.49, 18.85], [8.1, 2.31, 20.21], [8.08, 4.66, 6.89], [6.06, 3.5, 8.27], [6.06, 5.83, 9.63], [8.08, 4.67, 12.28], [6.06, 3.5, 13.64], [6.06, 5.83, 15.0], [8.21, 4.72, 17.48], [6.11, 3.5, 18.86], [6.35, 5.69, 20.43], [6.06, 8.16, 6.89], [4.04, 7.0, 8.27], [4.04, 9.33, 9.63], [6.06, 8.17, 12.28], [4.04, 7.0, 13.64], [4.04, 9.34, 15.0], [5.99, 8.07, 17.48], [4.05, 6.94, 18.95], [4.15, 9.21, 20.43], [6.5, 7.94, 33.46], [8.25, 5.92, 33.43], [-3.05, 8.47, 33.43], [-3.9, 9.44, 31.34], [-2.16, 7.41, 31.34], [7.34, 6.95, 31.34], [6.5, 7.94, 29.15], [8.24, 5.92, 29.15], [-3.03, 8.46, 29.15], [-3.95, 9.39, 26.98], [-2.28, 7.33, 26.99], [7.25, 6.83, 26.98], [6.5, 7.95, 24.82], [8.37, 6.03, 24.77], [-2.89, 8.54, 24.85], [-3.99, 9.35, 22.76], [-2.32, 7.35, 22.72], [7.21, 6.84, 22.74], [-1.3, 6.44, 33.46], [0.45, 4.42, 33.43], [1.29, 6.97, 33.43], [0.43, 7.94, 31.34], [2.17, 5.91, 31.34], [-0.45, 5.45, 31.34], [-1.3, 6.44, 29.15], [0.44, 4.42, 29.15], [1.3, 6.95, 29.15], [0.38, 7.9, 26.97], [2.05, 5.85, 26.98], [-0.52, 5.34, 26.97], [-1.25, 6.45, 24.82], [0.57, 4.49, 24.72], [1.4, 7.04, 24.78], [0.31, 7.8, 22.56], [2.03, 5.84, 22.74], [-0.58, 5.27, 22.7], [3.03, 4.94, 33.46], [4.78, 2.92, 33.43], [5.62, 5.47, 33.43], [4.76, 6.44, 31.34], [6.51, 4.41, 31.34], [3.88, 3.95, 31.34], [3.03, 4.94, 29.15], [4.77, 2.92, 29.15], [5.63, 5.45, 29.15], [4.71, 6.4, 26.97], [6.37, 4.35, 26.98], [3.79, 3.83, 26.99], [3.07, 4.96, 24.84], [4.89, 2.99, 24.79], [5.68, 5.54, 24.74], [4.63, 6.4, 22.57], [6.4, 4.34, 22.71], [3.84, 3.89, 22.74], [7.36, 3.44, 33.46], [9.12, 1.42, 33.43], [-2.18, 3.97, 33.43], [9.09, 4.94, 31.34], [-1.29, 2.91, 31.34], [8.21, 2.45, 31.34], [7.37, 3.44, 29.15], [9.1, 1.42, 29.15], [-2.17, 3.95, 29.15], [9.05, 4.89, 26.97], [-1.42, 2.84, 26.97], [8.12, 2.34, 26.99], [7.39, 3.48, 24.84], [9.22, 1.56, 24.79], [-2.05, 4.05, 24.77], [8.98, 4.81, 22.65], [-1.44, 2.83, 22.71], [8.11, 2.32, 22.69], [-0.43, 1.94, 33.46], [-4.74, 10.42, 33.43], [2.15, 2.47, 33.43], [1.3, 3.43, 31.34], [3.04, 1.41, 31.34], [0.41, 0.95, 31.34], [-0.43, 1.94, 29.15], [-4.76, 10.43, 29.15], [2.16, 2.45, 29.15], [1.25, 3.39, 26.96], [2.92, 1.35, 26.97], [0.31, 0.84, 26.99], [-0.38, 1.99, 24.8], [1.44, 0.05, 24.84], [2.26, 2.54, 24.74], [1.3, 3.36, 22.52], [2.87, 1.28, 22.7], [0.34, 0.84, 22.73], [3.9, 0.44, 33.46], [-0.41, 8.92, 33.43], [6.48, 0.97, 33.43], [5.63, 1.93, 31.34], [1.31, 10.41, 31.34], [-1.32, 9.95, 31.34], [3.9, 0.44, 29.15], [-0.42, 8.93, 29.15], [6.5, 0.95, 29.15], [5.58, 1.89, 26.99], [1.19, 10.35, 26.99], [-1.4, 9.83, 26.97], [3.97, 0.46, 24.82], [-0.31, 8.98, 24.74], [6.62, 1.05, 24.8], [5.6, 1.89, 22.65], [1.15, 10.34, 22.74], [-1.44, 9.81, 22.72], [2.17, 9.44, 33.46], [3.92, 7.42, 33.43], [4.75, 9.97, 33.43], [9.96, 0.43, 31.34], [5.64, 8.91, 31.34], [3.01, 8.45, 31.34], [2.17, 9.44, 29.15], [3.91, 7.42, 29.15], [4.76, 9.96, 29.15], [9.9, 0.39, 26.97], [5.52, 8.86, 26.98], [2.92, 8.34, 26.98], [2.18, 9.45, 24.81], [3.99, 7.52, 24.76], [4.85, 10.07, 24.76], [9.83, 0.39, 22.65], [5.49, 8.84, 22.7], [2.85, 8.34, 22.69]], "largest_force_eV_per_A": 0.023}, "run_times": ["structure search with the learned potential PET-MAD and D3 (207 atoms): 276 s on 16 vCPUs (AMD EPYC).", "r²SCAN+rVV10 relaxation of a slab in our DFT code, 3 runs (81 to 207 atoms): 66 to 1,034 s each on 16 vCPUs (AMD EPYC, Intel Xeon).", "r²SCAN+rVV10 single point of a slab in our DFT code (207 atoms): 608 s on 60 vCPUs (AMD EPYC).", "r²SCAN+rVV10 single point of a slab in our DFT code, 2 runs (81 to 126 atoms): 137 to 387 s each on 16 vCPUs (Intel Xeon)."]}